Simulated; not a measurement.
{"formula": "Ca2Au2Zn", "space_group": "Immm", "property": "relaxed structure and formation energy", "method": {"name": "r²SCAN", "program": "dft", "known_error": "On alloys and other crystals with few anions or none in our tests, it missed measured formation enthalpies by 0.05 eV per atom and volumes by 1.5% on average. Its competing phases and elements may have used any of our builds. Put on one zero, their energies agreed within 0.13 meV per atom in nine of ten, but about one magnetic run in fifty ended in another state."}, "notes": ["A learned potential took the relaxation's first steps, and DFT finished it. No distortion of lower symmetry was looked for, except any that an order of spins or orbitals brings, so the crystal may be unstable against one.", "The values with spin–orbit coupling rest on a further run, with no atom moved. All the others leave it out.", "The hull is built from a list of measured and predicted phases of these elements, in the same method. Most of those were relaxed by a learned potential and then loosely by DFT, which in a few left the potential's cell as it was.", "In our tests the cohesive energies of 22 transition metals missed by 0.4 eV per atom on average, and a compound carries its elements' errors in proportion.", "The states at the Fermi level are averaged over about 0.1 eV.", "The formation energy is relative to fcc Ca, fcc Au and hcp Zn.", "Our list of phases has no other structure of this formula, so none was compared."], "structure": {"cell": {"a": 4.161, "b": 6.292, "c": 8.752}, "sites": [["Ca", "4i", 0, 0, 0.2969], ["Au", "4g", 0, 0.2675, 0], ["Zn", "2b", 0, 0.5, 0.5]], "relaxed_in": "r²SCAN", "before_relaxation": {"source": "a calculated one from the Alexandria database", "space_group": "Immm", "cell": {"a": 4.138, "b": 6.432, "c": 8.879}, "sites": [["Ca", "4i", 0, 0, 0.2948], ["Au", "4g", 0, 0.2708, 0], ["Zn", "2b", 0, 0.5, 0.5]]}}, "values": {"formation_energy_eV_per_atom": -0.691, "energy_above_hull_meV_per_atom": 47, "cohesive_energy_eV_per_atom": 3.19, "band_gap_eV": 0.0, "states_at_fermi_level_per_eV_per_atom": 0.4, "unenhanced_sommerfeld_coefficient_mJ_per_K2_per_mol_of_atoms": 0.95, "density_g_per_cm3": 7.82, "volume_Å3_per_atom": 22.91, "magnetic_order": "none", "formation_energy_with_spin_orbit_eV_per_atom": -0.7, "band_gap_with_spin_orbit_eV": 0.0, "states_at_fermi_level_with_spin_orbit_per_eV_per_atom": 0.4, "dimensions_of_bonding": 3, "is_polar": false, "nearest_neighbours_Å": {"Au–Zn": 2.68, "Ca–Au": 3.1}, "neighbours": {"Ca": "6 Au at 3.10 Å, 4 Zn (2 at 3.33 and 2 at 3.61 Å) and 5 Ca (1 at 3.56 and 4 at 3.86 Å)", "Au": "2 Zn at 2.68 Å, 1 Au at 2.93 Å and 6 Ca at 3.10 Å", "Zn": "4 Au at 2.68 Å and 8 Ca (4 at 3.33 and 4 at 3.61 Å) [distorted icosahedron]"}, "lowest_mixture_of_other_formulas": [{"formula": "CaAuZn", "space_group": "Pnma", "share_of_atoms": 0.6, "formation_energy_eV_per_atom": -0.66, "structure_is_by_analogy": true}, {"formula": "CaAu", "space_group": "P2_1/m", "share_of_atoms": 0.4, "formation_energy_eV_per_atom": -0.853, "structure_is_by_analogy": true}], "energy_above_that_mixture_meV_per_atom": 47}, "notes_on_the_results": {"notes": ["No lower state came from starting with parallel spins."]}, "run_times": {"relaxation_and_ground_state": ["The learned potential PET-MAD, first guess at the structure, which DFT may not use (5 atoms): 9 s on 4 vCPUs (AMD EPYC).", "r²SCAN single point, 5 runs (5 atoms): from 5 s (288 k-points, light settings) to 19 s (768 k-points) on 4 vCPUs (AMD EPYC), summing to 53 s.", "r²SCAN relaxation (5 atoms, 360 k-points, 5 steps): 12 s on 4 vCPUs (AMD EPYC).", "r²SCAN relaxation (5 atoms, 768 k-points, 7 steps): 13 s on 16 vCPUs (AMD EPYC).", "r²SCAN single point with band energies (5 atoms, 576 k-points, bands at 323 k-points): 7 s on 16 vCPUs (AMD EPYC).", "r²SCAN single point with density of states (5 atoms, 256 k-points, 2,048-point k-mesh for the density of states): 15 s on 4 vCPUs (AMD EPYC).", "r²SCAN+SOC single point with density of states (5 atoms, 256 k-points, 2,048-point k-mesh for the density of states): 22 s on 16 vCPUs (AMD EPYC).", "Together these used 17 vCPU-minutes."]}}